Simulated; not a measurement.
{"formula": "C9H7NaO7", "space_group": "P-1", "property": "surface energy and band edges", "of": {"face": "(0 1 0)", "termination": "H, with O at 0.78 Å beneath it as cut"}, "method": {"name": "r²SCAN+rVV10 on a slab, with HSE06 for the band edges that are marked so", "program": "dft", "known_error": "In our tests on ten faces, ionisation energies were on average 0.4 eV off in HSE06 and 0.8 in r²SCAN, and up to 1.1 and 1.7 too low (MgO), and seven faces' affinities 0.3 and 0.4 eV off on average, and up to 0.9 and 1.2; the surface energy is untested."}, "notes": ["The band edges are the crystal's own, and leave out the face's states in the gap.", "The cut parts a slightly buckled plane of atoms, and a face that ends in the whole plane can have very different values.", "The slab is bare and stoichiometric. A learned potential (PET-OMat) chose its cut and starting positions, from which r²SCAN+rVV10 relaxed it, with its middle held. A reconstruction may have been missed.", "The remaining notes are on the crystal's structure and ground state.", "The gap in r²SCAN+rVV10 is typically 20 to 30% too narrow, by our tests."], "caution": "The crystal's structure or ground state is in some doubt; see the notes after the results.", "values": {"surface_energy_J_per_m2": 0.23, "ionisation_energy_eV": 6.0, "electron_affinity_eV": 2.57, "ionisation_energy_hse06_eV": 6.49, "electron_affinity_hse06_eV": 2.2, "gap_at_face_eV": 3.2, "empty_surface_states_below_conduction_bottom_eV": 0.24, "tensile_surface_stress_averaged_over_directions_N_per_m": 0.3, "outer_atoms_move_out_from_slab_middle_A": {"H": -0.19}}, "structure": {"cell": {"a": 6.873, "b": 6.876, "c": 10.524, "alpha": 87.86, "beta": 83.17, "gamma": 68.17}, "sites": [["Na", "2i", 0.2163, 0.3234, 0.4123], ["H", "2i", -0.0317, 0.8238, 0.0876], ["H", "2i", 0.0684, 0.3396, 0.1588], ["H", "2i", 0.1146, 0.7573, 0.6942], ["H", "2i", 0.2013, 0.513, 0.6757], ["H", "2i", 0.2403, 0.9853, 0.5739], ["H", "2i", 0.2375, 0.7695, 0.8999], ["H", "2i", 0.3004, 0.2667, 0.8519], ["C", "2i", 0.0244, 0.8289, 0.3367], ["C", "2i", 0.1273, 0.8071, 0.1012], ["C", "2i", 0.1827, 0.8123, 0.2236], ["C", "2i", 0.2773, 0.776, 0.9958], ["C", "2i", 0.3599, 0.2854, 0.1031], ["C", "2i", 0.3899, 0.7861, 0.2409], ["C", "2i", 0.4441, 0.8089, 0.3722], ["C", "2i", 0.4605, 0.2466, 0.865], ["C", "2i", 0.4835, 0.7499, 0.0122], ["O", "2i", 0.0533, 0.693, 0.4185], ["O", "2i", 0.0769, 0.6348, 0.7111], ["O", "2i", 0.1497, 0.0034, 0.6629], ["O", "2i", 0.1688, 0.3104, 0.0771], ["O", "2i", 0.309, 0.9618, 0.4368], ["O", "2i", 0.3872, 0.3154, 0.5921], ["O", "2i", 0.4057, 0.292, 0.2113]], "relaxed_in": "r²SCAN+rVV10", "starting_structure": "a measured one from the Crystallography Open Database", "slab": {"atoms": 144, "thickness_A": 19.1, "surface_cell": {"a": 6.87, "b": 10.52, "gamma": 96.8}}}, "ground_state": {"method": "r²SCAN+rVV10", "program": "dft", "energy_above_hull_meV_per_atom": 132, "magnetic_order": "none"}, "notes_on_the_results": {"notes": ["Relaxing forms new H–O bonds of 1.06 Å.", "The cut breaks 2.8 Na–O (2.37 Å) bonds per nm², besides 2.8 H···O (1.67 Å) hydrogen bonds, for the two new faces together.", "The remaining notes are on the crystal's structure and ground state.", "Its volume ends 5% smaller than in the measured structure from which it began."]}, "run_times": {"this_property": ["The learned potential PET-OMat, first guess at the structure, which DFT may not use (48 atoms): 31 s on 4 vCPUs (AMD EPYC).", "The learned potential PET-OMat, screening and relaxations of candidate slabs, 5 runs: from 9 s (at most 128 atoms) to 28 min (at most 200 atoms, 6 faces) on 16 vCPUs (AMD EPYC), summing to 58 min.", "r²SCAN+rVV10 relaxation in a fixed cell, 6 runs (6 k-points, cell with vacuum): from 50 s (96 atoms, 12 steps) to 2.9 min (192 atoms, 17 steps) on 16 vCPUs (AMD EPYC), summing to 8.7 min.", "r²SCAN+rVV10 single point, 12 runs: from 7 s (48 atoms, 24 k-points) to 48 s (192 atoms, 6 k-points, cell with vacuum) on 16 vCPUs (AMD EPYC), summing to 4.1 min.", "r²SCAN+rVV10 single point with band energies, 5 runs: from 7 s (48 atoms, 12 k-points, bands at 1 k-point) to 87 s (192 atoms, 6 k-points, bands at 17 k-points, cell with vacuum) on 16 vCPUs (AMD EPYC), summing to 4.2 min.", "HSE06 single point with band energies (48 atoms, 12 k-points, bands at 3 k-points): 21 s on 16 vCPUs (AMD EPYC).", "HSE06 single point, 3 runs (4 k-points, cell with vacuum): from 62 s (96 atoms) to 2.5 min (144 atoms) on 16 vCPUs (AMD EPYC), summing to 4.8 min.", "Together these used 22 vCPU-hours.", "These runs were for 3 cuts of its faces together."]}}